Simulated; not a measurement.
{"material": "amorphous Si₃N₄", "defect": "interstitial H", "method": "These results are calculated by density functional theory, in the hybrid HSE06 unless a key names another functional. The film is modelled by 6 periodic cells, with no surface, which were chosen from 32 for a low energy, a wide gap and few dangling bonds. First learned NEP potentials quenched them from the melt at about 20 K/ps and a chosen density, with springs against gas molecules, and the learned PET-MAD-S 1.6 annealed those. r²SCAN then aged each by keeping whichever of over 100 local disturbances lowered it, and r²SCAN+rVV10 relaxed it to zero stress. Plain r²SCAN then relaxed its atoms once more. Each site is a random hollow of a cell. The film only relaxes about the defect, and isn't melted or annealed with it, so an impurity that was there during growth may be bonded otherwise. The search can move the defect by a bond or more, and to another place at each charge. Our plane-wave PAW DFT code relaxed each charge at fixed volume and spin, first in r²SCAN (500 eV) from distorted starts and from the neighbouring charges' structures, and then in HSE06 (450 eV) from the best of those, at Γ. Spin–orbit coupling and zero-point motion are left out. Charged cells have Kumagai and Oba's correction, and vertical levels that of Gake et al., both in our own code, with the film's dielectric constants from perturbation theory in r²SCAN, at Γ in one to three of its cells.", "known_error": "In our tests, mostly on vacancies, H and main-group guests in oxides and nitrides, a site's thermodynamic level in HSE06 moved by 0.05 eV in VASP at the same structures (root mean square), by 0.2 in a cell four times as large, and by 0.2 with 60% more starts, which moved a mean of six sites by 0.1. Most hardly moved, and a few by 1 eV or more. Those starts moved HSE06's vertical levels by 0.4 eV, and formation energies in both HSE06 and r²SCAN by 0.2, apart from two sites in Si₃N₄. Where we compared them, HSE06's gaps of such cells lay from about 1.5 eV under measured ones (SiO₂ and AlN) to about 1 over (Nb₂O₅), so whether a level near an edge is in a real film's gap isn't settled.", "check_against_measurements": "We found no measured level of an identified defect in an amorphous nitride. In HSE06, eleven vertical levels in amorphous oxides were 0.9 eV from measured absorption, photoemission and detrapping energies (root mean square), which misses our bar of 0.6, though an absorption also has the attraction that these leave out. The error in a change was 1.2 eV, against 2.1 for predicting none. HSE06's thermodynamic levels in two silicate glasses failed against redox potentials in melts: under 80% of pairs were in order, and changes were worse than predicting none. A melt compensates each charge and these cells don't, and the errors follow the defect's charge, by about 1 eV for each unit.", "definitions": "A level is the Fermi level at which two relaxed charges are equal in energy, whatever barrier lies between them. A vertical level keeps the atoms of its first charge, and has no attraction between electron and hole. Each method's edges are its own highest filled and lowest empty levels of the same cell with nothing added. They can be tail states, and they and the film's own traps can lie on the miscoordinated atoms that a fast quench leaves. U is the level at which a charge gains an electron less that at which it loses one. It is given only at sites where every carrier is on or beside the defect, so its mean needn't be the difference of the mean levels. A carrier counts as spread if under about half of it lies in a sphere of 15 atoms' volume. So small a cell can't hold a shallow, hydrogen-like state. A state with no unpaired electron is spin-restricted. Each method has its own state of each charge, which is the lowest that it found, except that one with a spread carrier has to be 0.7 eV lower to count, and one with a carrier trapped elsewhere 0.5 eV. Charges that weren't tried can be lower, as the film itself can trap further carriers. A bond is any contact within 0.45 Å of the covalent radii's sum that no third atom bridges at over 80°. Formation energies have the Fermi level at the method's own valence edge, and exchange atoms with H₂ molecules. They leave out what the glass itself gained, where undoing the defect shows a gain. An atom's spin or share is that in its Voronoi cell.", "charges_tried": ["+1", "0", "−1"], "site": "3 of 12", "place_angstrom": [6.28, 9.54, 5.46], "the_host_cells_atoms_by_number_of_bonds_in_r2scan": {"N": {"2": 2, "3": 58, "4": 4}, "Si": {"4": 46, "5": 2}}, "structure_before_relaxing_made_from_the_r2scan_host": {"lattice_angstrom": [[10.363, -0.041, -0.136], [-0.044, 10.863, -0.003], [-0.137, -0.004, 10.615]], "positions_angstrom": {"N1": [3.04, 2.51, 8.43], "N2": [-0.09, 9.05, 1.24], "N3": [1.96, 9.87, 6.26], "N4": [-0.07, 11.38, 4.75], "N5": [0.28, 3.41, 8.57], "N6": [6.81, 1.57, 6.49], "N7": [0.49, 6.35, 8.91], "N8": [5.92, 7.85, 3.99], "N9": [4.31, 0.57, 6.84], "N10": [3.05, 3.86, 4.14], "N11": [4.93, 1.54, 4.39], "N12": [10.06, 4.34, 0.41], "N13": [9.51, 6.53, 1.94], "N14": [2.11, 1.58, 4.83], "N15": [7.26, 5.48, 0.38], "N16": [8.99, 7.84, 4.51], "N17": [4.69, 0.67, 9.92], "N18": [4.78, 9.0, 10.05], "N19": [0.64, 0.8, 7.42], "N20": [9.69, 5.72, 6.24], "N21": [2.15, 7.24, 5.91], "N22": [6.83, 2.34, 9.8], "N23": [4.6, 6.34, 0.4], "N24": [0.63, 3.12, 2.92], "N25": [9.13, 1.8, 0.97], "N26": [2.05, 4.66, 6.71], "N27": [8.69, 7.51, 9.84], "N28": [7.23, 5.23, 6.66], "N29": [8.1, 3.93, 2.38], "N30": [4.66, 8.51, 6.81], "N31": [4.69, 3.41, 6.43], "N32": [3.4, 6.92, 8.5], "N33": [0.88, 5.75, 4.14], "N34": [4.54, 5.79, 5.53], "N35": [4.69, 3.61, 0.44], "N36": [1.81, 2.39, 0.62], "N37": [10.05, 8.76, 7.19], "N38": [7.55, 8.2, 1.79], "N39": [2.55, 10.18, 0.77], "N40": [6.65, 3.65, 4.76], "N41": [8.69, -0.62, 2.88], "N42": [6.31, 1.79, 1.8], "N43": [3.6, 1.41, 2.37], "N44": [8.1, 1.71, 3.92], "N45": [7.56, 7.81, 6.54], "N46": [8.73, 0.95, 8.56], "N47": [0.87, 8.62, 3.64], "N48": [9.04, 2.95, 6.47], "N49": [3.75, 7.38, 2.89], "N50": [0.96, 0.48, 2.42], "N51": [7.62, 5.99, 4.08], "N52": [3.59, 9.48, 4.52], "N53": [2.67, 10.45, 8.66], "N54": [5.63, 10.14, 2.57], "N55": [8.56, 5.0, 8.76], "N56": [6.17, 7.05, 8.76], "N57": [2.23, 7.42, 0.35], "N58": [7.39, 10.55, 0.2], "N59": [5.56, 5.2, 2.7], "N60": [2.22, 4.71, 9.71], "N61": [8.18, 10.38, 5.86], "N62": [0.71, 9.08, 9.41], "N63": [2.53, 4.99, 1.76], "N64": [6.62, 9.94, 8.14], "Si65": [9.86, 1.98, 7.73], "Si66": [3.51, 10.14, 10.1], "Si67": [7.54, 6.21, 9.46], "Si68": [3.42, 2.16, 3.93], "Si69": [7.61, 0.29, 7.33], "Si70": [-0.07, 7.1, 3.56], "Si71": [3.61, 1.02, 8.36], "Si72": [1.25, 0.56, 5.87], "Si73": [4.93, 6.43, 3.76], "Si74": [6.28, 8.32, 7.52], "Si75": [5.98, 10.22, 9.72], "Si76": [1.0, 5.84, 5.91], "Si77": [5.22, 0.94, 2.8], "Si78": [3.81, 9.92, 6.21], "Si79": [7.52, 7.58, 3.44], "Si80": [2.05, 8.69, 4.9], "Si81": [8.7, 0.21, 4.36], "Si82": [7.75, 2.52, 5.39], "Si83": [1.98, 3.71, 8.28], "Si84": [2.07, 6.41, 9.5], "Si85": [8.74, 4.54, 7.14], "Si86": [10.15, 4.77, 9.37], "Si87": [2.92, 3.82, 0.46], "Si88": [9.01, 7.86, 0.9], "Si89": [2.27, 0.89, 1.43], "Si90": [0.0, 9.91, 2.71], "Si91": [6.99, 4.6, 3.44], "Si92": [5.61, 5.08, 0.93], "Si93": [0.8, 1.6, 3.7], "Si94": [5.21, 1.77, 6.05], "Si95": [1.71, 4.5, 3.22], "Si96": [7.26, 9.9, 1.81], "Si97": [1.07, 9.98, 7.97], "Si98": [3.63, 7.11, 6.8], "Si99": [0.2, 2.86, 1.2], "Si100": [5.88, 4.57, 6.0], "Si101": [3.42, 4.32, 5.73], "Si102": [7.94, 2.22, 2.23], "Si103": [5.66, 2.2, 0.15], "Si104": [3.22, 6.58, 1.46], "Si105": [8.75, 5.05, 1.27], "Si106": [8.83, 8.81, 6.04], "Si107": [4.71, 7.31, 9.63], "Si108": [1.38, 8.93, 0.37], "Si109": [10.0, 7.84, 8.69], "Si110": [8.15, 6.4, 5.68], "Si111": [8.03, 1.26, 10.16], "Si112": [4.7, 8.87, 3.36], "H113": [6.28, 9.54, 5.46]}}, "gap_in_hse06_ev": 4.19, "gap_in_r2scan_ev": 3.3, "levels": [{"charges": "+1/0", "above_valence_edge_in_hse06_ev": 2.65, "below_conduction_edge_in_hse06_ev": 1.53, "above_valence_edge_in_r2scan_ev": 1.72, "notes_on_hse06": ["Here a carrier lies mainly on the film's atoms beyond the defect's first neighbours at charge 0, in a trap that the film has anyway or that the defect made."]}, {"charges": "0/−1", "above_valence_edge_in_hse06_ev": 0.81, "below_conduction_edge_in_hse06_ev": 3.37, "above_valence_edge_in_r2scan_ev": 0.26, "notes_on_hse06": ["Here a carrier lies mainly on the film's atoms beyond the defect's first neighbours at charge 0, in a trap that the film has anyway or that the defect made."]}, {"charges": "+1/−1", "above_valence_edge_in_hse06_ev": 1.73, "below_conduction_edge_in_hse06_ev": 2.45, "above_valence_edge_in_r2scan_ev": 0.99}], "states_in_hse06": [{"charge": "+1", "unpaired_electrons": 0, "carriers": "on or beside the defect", "lowest_of_the_charges_tried_at_fermi_levels": "below 1.73 eV", "formation_energy_in_hse06_ev": -1.28, "formation_energy_in_r2scan_ev": -0.52, "correction_included_in_hse06_ev": 0.23, "bonds_of_the_added_H": "N at 1.01 Å", "unpaired_electrons_tried_in_either_method": [0], "starts": {"HSE06": 1, "r²SCAN": 21}, "largest_force_ev_per_angstrom": 0.022, "relaxed_positions_of_atoms_that_moved_over_0.15_angstrom": {"N22": [6.72, 1.86, 9.56], "N46": [8.81, 1.03, 8.71], "N61": [8.07, 10.31, 5.61], "N64": [6.54, 10.1, 8.23], "Si69": [7.18, 0.92, 8.06], "Si103": [5.57, 2.09, 0.08], "Si111": [8.13, 1.11, 10.31], "H113": [7.07, 10.22, 5.66]}}, {"charge": "0", "unpaired_electrons": 1, "carriers": "some trapped elsewhere in the film", "formation_energy_in_hse06_ev": 1.37, "formation_energy_in_r2scan_ev": 1.2, "bonds_of_the_added_H": "Si at 1.47 Å", "atoms_with_most_spin": [{"atom": "N22", "spin": 0.8, "from_the_added_atom_angstrom": 5.7, "bonds": "Si at 1.71, Si at 1.73 Å"}], "unpaired_electrons_tried_in_either_method": [1], "starts": {"HSE06": 2, "r²SCAN": 18}, "largest_force_ev_per_angstrom": 0.02, "relaxed_positions_of_atoms_that_moved_over_0.15_angstrom": {"N3": [1.71, 9.89, 6.24], "N22": [6.91, 2.4, 9.98], "Si71": [3.51, 1.0, 8.23], "Si78": [4.51, 9.93, 5.93], "H113": [5.84, 10.16, 5.35]}}, {"charge": "−1", "unpaired_electrons": 0, "lowest_of_the_charges_tried_at_fermi_levels": "above 1.73 eV", "formation_energy_in_hse06_ev": 2.19, "formation_energy_in_r2scan_ev": 1.46, "correction_included_in_hse06_ev": 0.19, "bonds_of_the_added_H": "Si at 1.47 Å", "unpaired_electrons_tried_in_either_method": [0], "starts": {"HSE06": 1, "r²SCAN": 11}, "largest_force_ev_per_angstrom": 0.009, "relaxed_positions_of_atoms_that_moved_over_0.15_angstrom": {"N3": [1.72, 9.88, 6.23], "Si78": [4.51, 9.93, 5.94], "H113": [5.84, 10.16, 5.35]}}]}